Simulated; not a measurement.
{"formula": "C7H16N2O", "space_group": "P2_12_12", "property": "relaxed structure and formation energy", "method": {"name": "r²SCAN+rVV10", "program": "dft", "known_error": "On molecular and organic crystals with hydrogen in our tests, none with a Hubbard U, it put 14 formation energies 0.1 eV per atom below their measured enthalpies, and made volumes 5% too small, on average. Its competing phases and elements may have used any of our builds. Put on one zero, their energies agreed within 0.13 meV per atom in nine of ten, but about one magnetic run in fifty ended in another state."}, "notes": ["The hull is built from a list of measured and predicted phases of these elements, in the same method. Most of those were relaxed by a learned potential and then loosely by DFT, which in a few left the potential's cell as it was.", "The formation energy leaves out zero-point energy, which matters with so much hydrogen, and in our tests those of compounds rich in N–H bonds lay 0.06 to 0.19 eV per atom below their measured enthalpies.", "The cohesive energy is relative to free atoms, and not to free molecules.", "An organic compound can lie far above the hull and still keep, since its bonds change only over high barriers.", "The groups are judged by their atoms' distances, and leave out bonds to metals.", "A label such as C1 counts that element's sites, in the structure's order.", "The formation energy is relative to graphite, H₂ molecules, O₂ molecules and N₂ molecules.", "Our list of phases has no other structure of this formula, so none was compared.", "In a crystal of molecules, the gap in r²SCAN+rVV10 was typically 35 to 45% narrower than by G₀W₀ in our tests."], "values": {"formation_energy_eV_per_atom": -0.28, "energy_above_hull_meV_per_atom": 56, "cohesive_energy_eV_per_atom": 4.27, "band_gap_eV": 5.23, "gap_is_direct": false, "least_direct_gap_eV": 5.27, "density_g_per_cm3": 1.17, "volume_Å3_per_atom": 7.89, "magnetic_order": "none", "covalent_groups_of_non_metals_per_formula_unit": {"C7H16N2O": 1}, "dimensions_of_bonding": 0, "is_polar": false, "nearest_neighbours_Å": {"H–N": 1.02, "C–H": 1.09, "C–O": 1.25}, "neighbours": {"C1": "1 O at 1.25 Å and 2 N at 1.36 Å", "C2 and C4": "3 H at 1.09 Å and 1 C at 1.52 to 1.53 Å", "C3": "1 H at 1.09 Å, 1 N at 1.45 Å and 2 C at 1.52 and 1.53 Å", "H1": "1 N at 1.02 Å, facing 1 O at 1.95 Å (N–H···O 151°)", "H2, H3, H4, H5, H6, H7 and H8": "1 C at 1.09 Å", "O": "1 C at 1.25 Å", "N": "1 H at 1.02 Å and 2 C at 1.36 and 1.45 Å (C–N–C 122°)"}, "lowest_mixture_of_other_formulas": [{"formula": "CH4", "space_group": "I-43m", "share_of_atoms": 0.385, "formation_energy_eV_per_atom": -0.258, "structure_is_from": "the Materials Project"}, {"formula": "NH3·H2O", "space_group": "Pbca", "share_of_atoms": 0.269, "formation_energy_eV_per_atom": -0.675}, {"formula": "C", "share_of_atoms": 0.192}, {"formula": "NH3", "space_group": "P2_13", "share_of_atoms": 0.154, "formation_energy_eV_per_atom": -0.365, "structure_is_from": "the Materials Project"}], "energy_above_that_mixture_meV_per_atom": 56}, "structure": {"cell": {"a": 8.866, "b": 10.042, "c": 4.607}, "sites": [["C", "2a", 0, 0, 0.1828], ["C", "4c", 0.1628, 0.6077, 0.8717], ["C", "4c", 0.1896, 0.1783, 0.2018], ["C", "4c", 0.2172, 0.2969, 0.3993], ["H", "4c", 0.0802, 0.0801, 0.5583], ["H", "4c", 0.0851, 0.6757, 0.9814], ["H", "4c", 0.1087, 0.573, 0.6725], ["H", "4c", 0.112, 0.3487, 0.4483], ["H", "4c", 0.1376, 0.2131, 0.0003], ["H", "4c", 0.1824, 0.5218, 0.0117], ["H", "4c", 0.2044, 0.8663, 0.7025], ["H", "4c", 0.2316, 0.7649, 0.3962], ["O", "2a", 0, 0, 0.9112], ["N", "4c", 0.0819, 0.0888, 0.3384]], "relaxed_in": "r²SCAN+rVV10", "before_relaxation": {"source": "a measured one from the Crystallography Open Database", "space_group": "P1", "cell": {"a": 4.708, "b": 9.159, "c": 10.432, "alpha": 90, "beta": 90, "gamma": 90}, "sites": [["C", "1a", 0, 0, 0], ["C", "1a", 0.0002, 0.3417, 0.2153], ["C", "1a", 0.2849, 0.8417, 0.5004], ["C", "1a", 0.2858, 0.5, 0.7154], ["C", "1a", 0.3166, 0.1708, 0.6081], ["C", "1a", 0.3413, 0.3551, 0.7788], ["C", "1a", 0.3409, 0.9862, 0.4372], ["C", "1a", 0.5251, 0.3726, 0.8961], ["C", "1a", 0.5262, 0.9688, 0.32], ["C", "1a", 0.76, 0.4687, 0.3961], ["C", "1a", 0.7599, 0.8723, 0.8203], ["C", "1a", 0.9441, 0.8552, 0.937], ["C", "1a", 0.9446, 0.4863, 0.2788], ["C", "1a", 0.9686, 0.6708, 0.1081], ["H", "1a", 0.0772, 0.2747, 0.277], ["H", "1a", 0.0861, 0.0651, 0.9392], ["H", "1a", 0.1256, 0.9865, 0.0715], ["H", "1a", 0.1269, 0.8149, 0.9094], ["H", "1a", 0.1275, 0.5266, 0.3064], ["H", "1a", 0.1334, 0.3547, 0.1466], ["H", "1a", 0.1581, 0.0266, 0.4094], ["H", "1a", 0.1583, 0.3148, 0.8063], ["H", "1a", 0.1629, 0.4861, 0.643], ["H", "1a", 0.163, 0.8558, 0.5732], ["H", "1a", 0.1946, 0.7772, 0.4404], ["H", "1a", 0.1968, 0.5648, 0.7755], ["H", "1a", 0.4321, 0.9071, 0.2589], ["H", "1a", 0.4369, 0.4399, 0.9543], ["H", "1a", 0.4613, 0.7997, 0.5282], ["H", "1a", 0.4623, 0.5415, 0.6872], ["H", "1a", 0.5477, 0.2797, 0.9374], ["H", "1a", 0.5604, 0.0628, 0.2823], ["H", "1a", 0.5778, 0.4312, 0.3712], ["H", "1a", 0.5816, 0.9151, 0.8445], ["H", "1a", 0.6333, 0.5999, 0.1919], ["H", "1a", 0.6337, 0.7415, 0.0243], ["H", "1a", 0.6521, 0.1002, 0.5239], ["H", "1a", 0.6522, 0.2415, 0.6917], ["H", "1a", 0.7038, 0.9254, 0.3443], ["H", "1a", 0.708, 0.4094, 0.8712], ["H", "1a", 0.7269, 0.7783, 0.7824], ["H", "1a", 0.7362, 0.5617, 0.4371], ["H", "1a", 0.824, 0.041, 0.0295], ["H", "1a", 0.8255, 0.3033, 0.1818], ["H", "1a", 0.8488, 0.4019, 0.4547], ["H", "1a", 0.8534, 0.9344, 0.7594], ["O", "1a", 0.0536, 0.1708, 0.608], ["O", "1a", 0.232, 0.6708, 0.1079], ["N", "1a", 0.4706, 0.0899, 0.525], ["N", "1a", 0.4706, 0.2516, 0.6909], ["N", "1a", 0.8149, 0.5898, 0.191], ["N", "1a", 0.8153, 0.7517, 0.0251]]}}, "measured": ["Measured at an unlisted temperature, in space group P1: a = 4.708 Å, b = 9.159 Å, c = 10.432 Å, α = 90.00°, β = 90.00° and γ = 90.00° (Zhu et al., Organometallics, 2009; COD 4069441). The relaxed volume is 8.8% smaller. The relaxed crystal is more symmetric than the measured one: its cell's shape differs by strains of up to 0.9%, and its atoms are displaced by up to 0.35 Å."], "notes_on_the_results": {"notes": ["DFT reaches this structure both by itself and after a learned potential has taken the relaxation's first steps. No distortion of lower symmetry was looked for, except any that an order of spins or orbitals brings, so the crystal may be unstable against one.", "Its volume ends 9% smaller than in the measured structure from which it began. The calculation leaves out thermal and zero-point expansion.", "The crystal's relaxation began in space group P1 with 52 atoms in the primitive cell, and ended within 0.03 Å of the higher symmetry of space group P2_12_12.", "The strongest bonds, judged by their lengths, form separate C₇H₁₆ON₂ groups, and the shortest contact between those is H–O at 1.95 Å. Between atoms other than H it is O–N at 2.88 Å.", "No moments survive from a start with parallel spins.", "The band gap is indirect, from a point near k = (0.28, 0, 0.5) to Γ. The least direct gap lies at Γ. Here k is in the reciprocal axes of the conventional cell."]}, "run_times": {"relaxation_and_ground_state": ["The learned potential PET-MAD, first guess at the structure, which DFT may not use (52 atoms): 60 s on 4 vCPUs (AMD EPYC).", "r²SCAN+rVV10 single point, 2 runs (52 atoms, 24 k-points, spin-polarised): 21 s each on 16 vCPUs (Intel Xeon).", "r²SCAN+rVV10 relaxation, 4 runs (52 atoms): from 19 s (16 k-points, 6 steps) to 44 s (24 k-points, 11 steps) on 16 vCPUs, summing to 1.9 min.", "r²SCAN+rVV10 single point with band energies, 2 runs (52 atoms, 24 k-points): 20 s (bands at 22 k-points) and 33 s (bands at 87 k-points) on 16 vCPUs (Intel Xeon).", "Together these used 59 vCPU-minutes."]}}